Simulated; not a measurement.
{"formula": "CdIn2Se4", "space_group": "I-4", "property": "band gap under pressure", "method": {"name": "r²SCAN+rVV10, from cells of slightly less and more volume with the shape and atoms relaxed, at 0 K", "program": "dft", "known_error": "In our tests of r²SCAN on nine mostly stiff crystals without moments, the gap's dE/d ln V was on average 1.0 eV from the measured one and its dE/dP 7 meV per GPa, though a soft crystal's error per GPa can be many times that."}, "notes": ["The remaining notes are on the crystal's structure and ground state.", "The gap in r²SCAN+rVV10 is typically 20 to 30% too narrow, by our tests."], "caution": "Some of these results are doubtful; see the notes after them.", "values": {"gap_slope_with_pressure_meV_per_GPa": -5.1, "gap_slope_with_log_volume_eV": 0.17, "least_direct_gap_slope_with_log_volume_eV": 0.17, "hydrostatic_bulk_modulus_GPa": 33.5}, "structure": {"cell": {"a": 5.881, "c": 11.56}, "sites": [["Cd", "2a", 0, 0, 0], ["In", "2b", 0, 0, 0.5], ["In", "2c", 0, 0.5, 0.25], ["Se", "8g", 0.2245, 0.2673, 0.6377]], "relaxed_in": "r²SCAN+rVV10", "starting_structure": "a calculated one from the Materials Project"}, "ground_state": {"method": "r²SCAN+rVV10", "program": "dft", "energy_above_hull_meV_per_atom": 0, "band_gap_eV": 1.4, "magnetic_order": "none"}, "notes_on_the_results": {"notes": ["With 2% less and more volume (steps of 0.02 in ln V), and the shape and atoms relaxed, the pressure changes by +0.71 and −0.63 GPa, which is a bulk modulus of 33.5 GPa. Each 1% of volume changes a by 0.37% and c by 0.26%.", "The r²SCAN+rVV10 gap changes by −5 meV when squeezed and by +2 meV when stretched, so dE/d ln V is 0.17 eV and dE/dP is −5.1 meV per GPa. The two sides differ, so that slope is rough.", "The gap stays direct, so the least direct gap has nearly the same slope.", "A slope of under 1 eV in the volume is within the method's error, so even its sign is unsure."]}, "run_times": {"this_property": ["r²SCAN+rVV10 relaxation in a fixed cell, 7 runs (7 atoms, 200 k-points): from 8 s to 13 s (both of those: 3 steps) on 16 vCPUs, summing to 70 s.", "r²SCAN+rVV10 single point with band energies, 3 runs (7 atoms, 4×4×4 k-mesh, bands at 44 k-points): 17 s each on 4 vCPUs (Intel Xeon), summing to 51 s.", "Together these used 22 vCPU-minutes."]}}